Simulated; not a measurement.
{"formula": "C12H10Ho2O16", "space_group": "P-1", "property": "effective masses", "method": {"name": "r²SCAN+rVV10 without spin–orbit coupling or phonons, as the bare bands' conductivity masses, averaged over each edge's carriers at 300 K", "program": "Our DFT code and BoltzTraP2 26.3.1"}, "notes": ["A carrier's mass is the harmonic mean over directions.", "The distance to the next band is the least at one k-point, among the states within 0.1 eV of the edge.", "Real 4f levels, which are left out, can lie within the gap, and then take the place of a band edge.", "Values are capped at 50 mₑ. A heavier mass is only rough, and the interpolation's noise can make it far too light.", "Coordinates of k are in the reciprocal axes of the conventional cell.", "The remaining notes are on the crystal's structure and ground state.", "Ho is calculated as trivalent, with its 4f electrons held in the core, so their moment and levels are left out. Its PAW file is pslibrary's, regenerated with an added f projector that was set by agreement with VASP.", "The gap in r²SCAN+rVV10 is usually too narrow, but the 4f levels that are left out, above all Pr's and Tb's, can really lie inside a wide gap, and make the real one narrower still."], "caution": "Some of these results are doubtful; see the notes after them.", "values": {"electron_mass_mₑ": 6.0, "electron_masses_by_direction_mₑ": {"at 7° from [10−1]": 3.0, "at 18° from [101]": 8.5, "at 7° from the normal to the ac plane": 21}, "electron_density_of_states_mass_mₑ": 5.8, "effective_density_of_conduction_states_at_300_K_per_cm3": 3.5e+20, "conduction_bottom_at": "zone-boundary point k = (0, 0.5, 0)", "distance_to_the_next_conduction_band_eV": 0.15, "hole_mass_mₑ": 4.8, "hole_masses_by_direction_mₑ": {"at 22° from [1−1−1]": 2.5, "at 7° from [111]": 5.1, "at 12° from [1−11]": "over 50"}, "hole_density_of_states_mass_mₑ": 6.6, "effective_density_of_valence_states_at_300_K_per_cm3": 4.2e+20, "valence_top_at": "zone-boundary point k = (0.5, −0.5, 0)", "distance_to_the_next_valence_band_eV": 0.0}, "structure": {"cell": {"a": 6.009, "b": 8.525, "c": 8.834, "alpha": 110.58, "beta": 111.28, "gamma": 90.95}, "sites": [["Ho", "2i", 0.193, 0.148, 0.3145], ["H", "2i", -0.0153, 0.8385, 0.3999], ["H", "2i", 0.173, 0.7753, 0.5362], ["H", "2i", 0.2834, 0.8647, 0.9704], ["H", "2i", 0.2483, 0.5192, 0.1713], ["H", "2i", 0.3116, 0.7771, 0.7879], ["C", "2i", 0.1805, 0.2054, 0.9366], ["C", "2i", 0.3516, 0.3553, 0.9701], ["C", "2i", 0.3619, 0.5112, 0.0981], ["C", "2i", 0.3876, 0.5358, 0.5102], ["C", "2i", 0.4921, 0.3432, 0.8712], ["C", "2i", 0.4935, 0.8225, 0.2604], ["O", "2i", 0.0225, 0.8223, 0.5105], ["O", "2i", 0.0407, 0.1197, 0.7788], ["O", "2i", 0.1803, 0.1727, 0.0638], ["O", "2i", 0.1981, 0.818, 0.8421], ["O", "2i", 0.191, 0.4382, 0.4283], ["O", "2i", 0.4144, 0.9367, 0.204], ["O", "2i", 0.4532, 0.1667, 0.5855], ["O", "2i", 0.4253, 0.6913, 0.6089]], "relaxed_in": "r²SCAN+rVV10", "starting_structure": "a measured one from the Crystallography Open Database"}, "ground_state": {"method": "r²SCAN+rVV10", "program": "our DFT code", "energy_above_hull_meV_per_atom": 83, "magnetic_order_without_4f_moments": "none"}, "notes_on_the_results": {"notes": ["Holes, whose edge lies at the zone-boundary point k = (0.5, −0.5, 0): 2.45 mₑ at 22° from [1−1−1], 5.10 at 7° from [111] and 51 at 12° from [1−11], with a harmonic mean of 4.81. Their density-of-states mass, with all bands and valleys, is 6.59 mₑ. At the edge's own wavevector, the next band lies 0.10 eV lower. Among the states within 0.1 eV of the edge, that vertical distance falls to zero.", "HSE06 puts the valence top at zone-boundary point k = (0.5, 0, −0.5), so the holes' masses may differ from these."], "on_the_method": {"known_error": "We have no test on bands as narrow as its electrons' and holes', whose masses depend strongly on the functional, and whose real carriers often hop as small polarons."}}, "run_times": {"this_property": ["Our DFT code, r²SCAN+rVV10 single point with band energies, 5 runs (40 atoms, 36 k-points): from 19 s (bands at 82 k-points) to 30 s (bands at 320 k-points) on 16 vCPUs (AMD EPYC), summing to 2.1 min.", "BoltzTraP2, band interpolation and Boltzmann transport (40 atoms, 6 bands, 501 irreducible k-points): 8 s on 4 vCPUs (AMD EPYC).", "Together these used 34 vCPU-minutes."]}}